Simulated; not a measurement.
{"formula": "Mn2Fe21B6", "space_group": "Fm-3m", "property": "phonon spectrum", "method": {"name": "harmonic phonons by finite displacements in r²SCAN", "program": "The DFT code for the forces and phonopy 4.13 for the interpolation, with our own scripts for the force constants and sums", "known_error": "In our tests on crystals that r²SCAN makes magnetic metals, the highest optical frequency at Γ, without any longitudinal shift, was typically 4% from the measured one and at worst 19% (12 crystals), but it gave a stable ferromagnet (hcp Co) a large imaginary mode in two programs."}, "notes": ["The force constants are from frozen waves at 3 distinct wavevectors, on a superlattice that is at least 15 Å across.", "The electrons are smeared by 0.15 eV, which weakens any anomaly that comes from the Fermi surface.", "The sums over the modes are given whether or not the crystal survives to each temperature, and leave out anharmonicity, thermal expansion, the electrons' part and the spins' part.", "The forces are those of its calculated ferrimagnetic order at 0 K.", "The k-points can move a metal's low modes far: in our tests a denser mesh raised one by half in one metal, and made a large imaginary one real in another.", "An instability that the Fermi surface causes between the calculated wavevectors could be missed, as could a weak one to a uniform strain.", "The Debye temperature is that of a Debye spectrum with the same mean frequency, and can lie far from the usual one, which rests on the sound waves.", "The dispersion's lines are in the reciprocal axes of the conventional cell, and run from Γ up to the wave that doubles the primitive cell. A point with * is interpolated, which is least sure for the lowest branches, and can make a real mode imaginary.", "The remaining notes are on the crystal's structure and ground state.", "r²SCAN puts the magnetic metals Cr, Fe and Co too low in energy beside many of their compounds, so one that has been made can seem unstable, most of all where that element is among its competing phases.", "r²SCAN can give a metal moments that are too large, or that the real one lacks, and can choose the wrong order."], "caution": "The crystal's structure or ground state is in some doubt; see the notes after the results.", "values": {"has_imaginary_modes": false, "highest_frequency_cm-1": 607, "optical_frequencies_at_gamma_cm-1": [123, 123, 123, 134, 134, 134, 135, 135, 135, 139, 139, 139, 152, 156, 156, 162, 162, 162, 189, 189, 189, 190, 190, 190, 190, 190, 194, 194, 194, 223, 226, 228, 228, 233, 233, 233, 233, 233, 233, 248, 248, 248, 249, 249, 249, 249, 249, 249, 253, 253, 255, 260, 260, 260, 273, 273, 273, 280, 280, 280, 289, 289, 289, 304, 309, 309, 477, 489, 489, 489, 513, 513, 572, 572, 572, 586, 586, 586, 600, 600, 600, 603, 603, 603], "frequencies_at_zone_boundary_cm-1": {"L": [72, 72, 82, 82, 118, 125, 125, 129, 129, 130, 140, 142, 147, 152, 153, 153, 161, 161, 164, 164, 165, 165, 176, 182, 188, 190, 191, 191, 201, 201, 206, 206, 209, 209, 209, 219, 226, 226, 227, 230, 230, 230, 234, 234, 234, 240, 247, 247, 250, 250, 254, 260, 262, 268, 268, 270, 270, 271, 275, 275, 277, 282, 289, 289, 303, 303, 303, 303, 315, 482, 493, 500, 500, 504, 504, 573, 581, 581, 584, 584, 587, 595, 597, 597, 599, 599, 607], "X": [92, 92, 101, 101, 110, 110, 114, 114, 114, 131, 131, 144, 154, 158, 159, 159, 162, 162, 162, 171, 173, 174, 175, 175, 186, 186, 193, 193, 197, 197, 200, 202, 202, 205, 210, 216, 218, 218, 227, 228, 230, 230, 231, 231, 240, 242, 243, 245, 250, 250, 251, 258, 258, 265, 267, 267, 270, 281, 281, 282, 283, 290, 290, 293, 296, 298, 298, 310, 311, 491, 495, 495, 499, 501, 507, 578, 578, 578, 579, 590, 590, 593, 593, 596, 601, 603, 603]}, "dispersion_cm-1": {"(ζ, 0, 0)": {"ζ = 0": [0, 0, 0, 123, 123, 123, 134, 134, 134, 135, 135, 135, 139, 139, 139, 152, 156, 156, 162, 162, 162, 189, 189, 189, 190, 190, 190, 190, 190, 194, 194, 194, 223, 226, 228, 228, 233, 233, 233, 233, 233, 233, 248, 248, 248, 249, 249, 249, 249, 249, 249, 253, 253, 255, 260, 260, 260, 273, 273, 273, 280, 280, 280, 289, 289, 289, 304, 309, 309, 477, 489, 489, 489, 513, 513, 572, 572, 572, 586, 586, 586, 600, 600, 600, 603, 603, 603], "ζ = 1/2*": [53, 53, 90, 113, 113, 123, 123, 123, 123, 124, 135, 138, 138, 152, 152, 157, 159, 163, 163, 165, 168, 179, 179, 179, 182, 193, 193, 197, 197, 198, 200, 200, 212, 214, 214, 217, 220, 224, 228, 234, 234, 239, 240, 240, 241, 243, 245, 245, 246, 252, 256, 256, 256, 266, 266, 267, 272, 272, 275, 275, 281, 288, 288, 288, 294, 294, 300, 308, 310, 482, 492, 492, 494, 509, 510, 576, 576, 576, 582, 588, 588, 595, 595, 600, 600, 604, 604], "ζ = 1": [92, 92, 101, 101, 110, 110, 114, 114, 114, 131, 131, 144, 154, 158, 159, 159, 162, 162, 162, 171, 173, 174, 175, 175, 186, 186, 193, 193, 197, 197, 200, 202, 202, 205, 210, 216, 218, 218, 227, 228, 230, 230, 231, 231, 240, 242, 243, 245, 250, 250, 251, 258, 258, 265, 267, 267, 270, 281, 281, 282, 283, 290, 290, 293, 296, 298, 298, 310, 311, 491, 495, 495, 499, 501, 507, 578, 578, 578, 579, 590, 590, 593, 593, 596, 601, 603, 603]}, "(ζ, ζ, 0)": {"ζ = 0": [0, 0, 0, 123, 123, 123, 134, 134, 134, 135, 135, 135, 139, 139, 139, 152, 156, 156, 162, 162, 162, 189, 189, 189, 190, 190, 190, 190, 190, 194, 194, 194, 223, 226, 228, 228, 233, 233, 233, 233, 233, 233, 248, 248, 248, 249, 249, 249, 249, 249, 249, 253, 253, 255, 260, 260, 260, 273, 273, 273, 280, 280, 280, 289, 289, 289, 304, 309, 309, 477, 489, 489, 489, 513, 513, 572, 572, 572, 586, 586, 586, 600, 600, 600, 603, 603, 603], "ζ = 1/2*": [63, 69, 101, 105, 108, 110, 118, 122, 128, 129, 131, 144, 150, 154, 156, 158, 161, 164, 165, 166, 167, 170, 175, 178, 188, 191, 191, 194, 196, 202, 203, 204, 210, 211, 214, 214, 214, 225, 225, 230, 233, 234, 234, 240, 240, 241, 243, 246, 247, 252, 255, 256, 258, 260, 269, 270, 271, 274, 278, 279, 281, 283, 284, 290, 300, 300, 305, 309, 310, 483, 494, 495, 498, 506, 506, 575, 576, 582, 582, 586, 589, 595, 596, 597, 599, 603, 604], "ζ = 1": [92, 92, 101, 101, 110, 110, 114, 114, 114, 131, 131, 144, 154, 158, 159, 159, 162, 162, 162, 171, 173, 174, 175, 175, 186, 186, 193, 193, 197, 197, 200, 202, 202, 205, 210, 216, 218, 218, 227, 228, 230, 230, 231, 231, 240, 242, 243, 245, 250, 250, 251, 258, 258, 265, 267, 267, 270, 281, 281, 282, 283, 290, 290, 293, 296, 298, 298, 310, 311, 491, 495, 495, 499, 501, 507, 578, 578, 578, 579, 590, 590, 593, 593, 596, 601, 603, 603]}, "(ζ, ζ, ζ)": {"ζ = 0": [0, 0, 0, 123, 123, 123, 134, 134, 134, 135, 135, 135, 139, 139, 139, 152, 156, 156, 162, 162, 162, 189, 189, 189, 190, 190, 190, 190, 190, 194, 194, 194, 223, 226, 228, 228, 233, 233, 233, 233, 233, 233, 248, 248, 248, 249, 249, 249, 249, 249, 249, 253, 253, 255, 260, 260, 260, 273, 273, 273, 280, 280, 280, 289, 289, 289, 304, 309, 309, 477, 489, 489, 489, 513, 513, 572, 572, 572, 586, 586, 586, 600, 600, 600, 603, 603, 603], "ζ = 1/4*": [41, 41, 82, 107, 107, 124, 127, 127, 130, 135, 135, 135, 144, 144, 145, 160, 160, 162, 162, 162, 166, 175, 175, 187, 189, 189, 190, 192, 195, 195, 203, 203, 216, 219, 219, 224, 228, 229, 229, 231, 231, 233, 234, 241, 241, 243, 243, 243, 250, 250, 255, 258, 262, 264, 264, 270, 270, 272, 272, 273, 280, 284, 284, 286, 295, 295, 307, 307, 309, 480, 491, 493, 493, 510, 510, 573, 576, 576, 586, 586, 586, 597, 598, 598, 602, 602, 606], "ζ = 1/2": [72, 72, 82, 82, 118, 125, 125, 129, 129, 130, 140, 142, 147, 152, 153, 153, 161, 161, 164, 164, 165, 165, 176, 182, 188, 190, 191, 191, 201, 201, 206, 206, 209, 209, 209, 219, 226, 226, 227, 230, 230, 230, 234, 234, 234, 240, 247, 247, 250, 250, 254, 260, 262, 268, 268, 270, 270, 271, 275, 275, 277, 282, 289, 289, 303, 303, 303, 303, 315, 482, 493, 500, 500, 504, 504, 573, 581, 581, 584, 584, 587, 595, 597, 597, 599, 599, 607]}}, "density_of_states": {"bin_width_cm-1": 40, "percent_of_modes": [0, 1, 6, 11, 16, 17, 18, 10, 0, 0, 0, 0, 7, 0, 11, 3]}, "mean_frequency_cm-1": 281, "mean_frequency_by_element_cm-1": {"Mn": 169, "Fe": 221, "B": 526}, "debye_temperature_of_the_mean_frequency_K": 538, "widest_gap_cm-1": 162, "branch_groups": [{"branches": 69, "range_cm-1": [0, 315], "kinetic_energy_percent": {"Fe": 89}}, {"branches": 6, "range_cm-1": [477, 513], "kinetic_energy_percent": {"B": 86, "Fe": 14}}, {"branches": 12, "range_cm-1": [572, 607], "kinetic_energy_percent": {"B": 92}}], "zero_point_energy_meV_per_atom": 52.2, "vibrational_free_energy_meV_per_atom": {"50 K": 52, "100 K": 50, "200 K": 40, "298 K": 20, "600 K": -79, "1000 K": -268}, "vibrational_entropy_J_per_K_mol_atoms": {"50 K": 1.1, "100 K": 5.4, "200 K": 15.3, "298 K": 23.1, "600 K": 38.9, "1000 K": 51.3}, "isochoric_heat_capacity_J_per_K_mol_atoms": {"50 K": 3.0, "100 K": 10.2, "200 K": 17.9, "298 K": 21.0, "600 K": 23.8, "1000 K": 24.5}, "isochoric_specific_heat_at_298_K_J_per_g_K": 0.452, "mean_on_site_force_constant_N_per_m": {"Mn": 101, "Fe": 183, "B": 184}, "rms_displacement_along_one_axis_at_298_K_Å": {"Mn": 0.08, "Fe": 0.069, "B": 0.075}, "rms_displacement_along_one_axis_at_0_K_Å": {"Mn": 0.045, "Fe": 0.04, "B": 0.058}}, "structure": {"cell": {"a": 10.677}, "sites": [["Mn", "8c", 0.25, 0.25, 0.25], ["Fe", "4a", 0, 0, 0], ["Fe", "32f", 0.3841, 0.3841, 0.3841], ["Fe", "48h", 0, 0.1715, 0.1715], ["B", "24e", 0.2755, 0, 0]], "relaxed_in": "r²SCAN", "starting_structure": "a calculated one from the Alexandria database"}, "ground_state": {"method": "r²SCAN", "program": "dft", "energy_above_hull_meV_per_atom": 52, "magnetic_order": "ferrimagnetic", "kind_of_order_is_decided_in_this_method": false}, "notes_on_the_results": {"notes": ["The zone's boundary is listed only where a wave doubles the cell. The softest mode there has 87% of its kinetic energy on Fe, and moves the atoms mostly across the wavevector. Fe moves furthest.", "The remaining notes are on the crystal's structure and ground state.", "The magnetic order is undecided, since the lowest states are too close to rank with confidence."]}, "run_times": {"this_property": ["r²SCAN single point, 15 runs (spin-polarised): from 58 s (29 atoms, 8×8×8 k-mesh) to 25 min (58 atoms, 256 k-points) on 16 vCPUs, summing to 3.4 h.", "r²SCAN single point, 11 runs (58 atoms, 256 k-points, spin-polarised): 13 to 22 min each on 32 vCPUs (Intel Xeon), summing to 2.9 h.", "phonopy, phonon spectrum and thermal properties from given force constants (29 atoms): 3 s on 4 vCPUs (AMD EPYC).", "phonopy, phonon density of states from given force constants (29 atoms): 2 s on 4 vCPUs (AMD EPYC).", "phonopy, phonon dispersion from given force constants (29 atoms): 2 s on 4 vCPUs (AMD EPYC).", "Together these used 148 vCPU-hours."]}}